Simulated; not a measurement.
{"formula": "RbAl(SO4)2", "space_group": "C2/m", "property": "orbital make-up of the electronic states", "method": {"name": "r²SCAN, with Löwdin's projections of the states", "program": "our DFT code", "known_error": "In our tests on 61 crystals, our DFT code and VASP agreed within 0.05 eV on a centre and 1 point on a share nine times in ten, but another choice of orbitals often changes a share by 10 to 60% of itself, and typically moves a centre by 0.1 eV, or by 0.3 for an early metal's d and 0.7 for a metal's p."}, "notes": ["Our DFT code projects the states on free atoms' orbitals, made orthogonal by Löwdin's method, and our own script averages over energy, so counts and shares are approximate.", "A shell's centre is the mean energy of the middle 80% of its filled states, over all its element's atoms, and its marks are the means around their 10% and 90% points. Its count includes its share of the bonds, so a formally empty shell has one too.", "What a shell has below the lowest energy that is counted, as in the 2s bands of N, O and F, is left out, so its count can be short.", "Energies are from the valence-band top, and states are counted down to −12 eV, or −17 for Rb 4p. A shell may have gaps between its marks, so its centre is a mean and needn't be a level. Weight in a distant band can pull a mark far out, and the centre too.", "The shares of the highest filled and the lowest empty state are means over any states that are degenerate with them. Those within 0.3 eV can differ, since a flatter band nearby can outweigh that state.", "These states are calculated without spin–orbit coupling, which would split Rb 4p.", "The remaining notes are on the crystal's structure and ground state.", "The gap in r²SCAN is typically 20 to 30% too narrow, by our tests."], "caution": "Some of these results are doubtful; see the notes after them.", "structure": {"cell": {"a": 8.043, "b": 5.035, "c": 8.182, "beta": 95.52}, "sites": [["Rb", "2a", 0, 0, 0], ["Al", "2c", 0, 0, 0.5], ["S", "4i", 0.3699, 0, 0.6866], ["O", "4i", 0.2288, 0, 0.5579], ["O", "4i", 0.32, 0, 0.8519], ["O", "8j", 0.0256, 0.2611, 0.3368]], "relaxed_in": "r²SCAN", "starting_structure": "a calculated one from the Open Quantum Materials Database"}, "values": {"filled_shells": {"Rb 4p": {"electrons_per_atom": 6.0, "centre_eV": -7.92, "lower_mark_eV": -8.0, "upper_mark_eV": -7.5}, "Al 3p": {"electrons_per_atom": 0.8, "centre_eV": -7.06, "lower_mark_eV": -9.8, "upper_mark_eV": -3.0}, "S 3p": {"electrons_per_atom": 1.2, "centre_eV": -6.42, "lower_mark_eV": -8.1, "upper_mark_eV": -3.4}, "O 2p": {"electrons_per_atom": 4.9, "centre_eV": -3.05, "lower_mark_eV": -7.7, "upper_mark_eV": -0.6}}, "shares_within_0.3_eV_of_the_valence_band_top_percent": {"O 2p": 99, "the rest": 1}, "shares_within_0.3_eV_of_the_conduction_band_bottom_percent": {"O 2p": 4, "Al 3p": 1, "the rest": 95}, "shares_of_the_highest_filled_state_percent": {"O 2p": 99, "the rest": 1}, "shares_of_the_lowest_empty_state_percent": {"O 2p": 3, "the rest": 97}}, "ground_state": {"method": "r²SCAN", "program": "our DFT code", "energy_above_hull_meV_per_atom": 0, "magnetic_order": "none"}, "notes_on_the_results": {"notes": ["The highest energy at which Rb 4p holds most of the states is −7.80 eV, with no empty range between that and the next filled states.", "The rest of the states lies in shells that aren't named, such as most elements' outer s, or in no orbital, as between the atoms. At the conduction-band bottom it is so large that the named shells are a poor description. Most metals' empty p shells aren't projected on, so their neighbours' counts and shares take in part of that weight."]}, "run_times": {"this_property": ["Our DFT code, r²SCAN single point with density of states (12 atoms, 108 k-points, 1,183-point k-mesh for the density of states): 20 s on 16 vCPUs (Intel Xeon)."]}}